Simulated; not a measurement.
{"formula": "C13H14ClNO2S2", "space_group": "P2_1", "property": "Bader charges", "method": {"name": "r²SCAN+rVV10, with Bader's analysis of the density", "program": "our DFT code", "known_error": "In our tests on over 100 crystals, our DFT code's and VASP's mean charges of an element differed by 0.01 e in the median, and by about 0.3 e at most, in perchlorates, where our DFT code's match a calculation with all the electrons."}, "notes": ["Sites are numbered by element in the order of the structure's list, and are given only where an element's atoms differ by 0.05 e or more.", "A Bader charge is not an oxidation state: in a salt it's usually smaller, and in an alloy it also counts how the atoms share the space.", "Our own script averages the atoms' charges, and gives any maximum of the density on a bond between two like atoms of a non-metal or metalloid to those atoms.", "The remaining notes are on the crystal's structure and ground state.", "In a crystal of molecules, the gap in r²SCAN+rVV10 was typically 35 to 45% narrower than by G₀W₀ in our tests."], "structure": {"cell": {"a": 7.598, "b": 8.194, "c": 11.443, "beta": 91.9}, "sites": [["C", "2a", 0.0197, 0, 0.254], ["C", "2a", 0.0335, 0.3773, 0.942], ["C", "2a", 0.0341, 0.3314, 0.5757], ["C", "2a", 0.0912, 0.5867, 0.3224], ["C", "2a", 0.1202, 0.7305, 0.3857], ["C", "2a", 0.1255, 0.4159, 0.6829], ["C", "2a", 0.2313, 0.4947, 0.2838], ["C", "2a", 0.2575, 0.966, 0.115], ["C", "2a", 0.2672, 0.5365, 0.6487], ["C", "2a", 0.2924, 0.7817, 0.4096], ["C", "2a", 0.298, 0.8295, 0.0305], ["C", "2a", 0.4015, 0.5489, 0.3097], ["C", "2a", 0.4347, 0.691, 0.3725], ["H", "2a", 0.0135, 0.9257, 0.4857], ["H", "2a", 0.0427, 0.0456, 0.6961], ["H", "2a", 0.1273, 0.2002, 0.4473], ["H", "2a", 0.1822, 0.3184, 0.7369], ["H", "2a", 0.2098, 0.3823, 0.2357], ["H", "2a", 0.2085, 0.6505, 0.6177], ["H", "2a", 0.2686, 0.0862, 0.0742], ["H", "2a", 0.3161, 0.8926, 0.4597], ["H", "2a", 0.355, 0.5635, 0.7236], ["H", "2a", 0.3287, 0.7145, 0.0749], ["H", "2a", 0.3412, 0.9614, 0.1941], ["H", "2a", 0.3442, 0.4866, 0.5784], ["H", "2a", 0.4022, 0.8615, 0.9718], ["H", "2a", 0.4311, 0.2263, 0.6051], ["O", "2a", 0.1076, 0.1089, 0.2995], ["O", "2a", 0.1659, 0.2347, 0.5254], ["N", "2a", 0.0733, 0.9384, 0.147], ["S", "2a", 0.0936, 0.8058, 0.9457], ["S", "2a", 0.2509, 0.3788, 0.9532], ["Cl", "2a", 0.4204, 0.9338, 0.7359]], "relaxed_in": "r²SCAN+rVV10", "starting_structure": "a measured one from the Crystallography Open Database"}, "values": {"mean_charges_e": {"C": 0.16, "H": 0.11, "O": -1.19, "N": -1.26, "S": 0.17, "Cl": -0.28}, "charges_of_unlike_sites_e": {"C1": 1.43, "C2": -0.03, "C3": 0.57, "C4": -0.04, "C5": -0.04, "C6": 0.04, "C7": 0.01, "C8": 0.32, "C9": -0.02, "C10": -0.04, "C11": -0.1, "C12": 0.01, "C13": -0.01, "H1": 0.04, "H2": 0.07, "H3": 0.62, "H4": 0.05, "H5": 0.1, "H6": 0.02, "H7": 0.08, "H8": 0.06, "H9": 0.02, "H10": 0.08, "H11": 0.08, "H12": 0.04, "H13": 0.09, "H14": 0.13, "S1": 0.21, "S2": 0.13}, "mean_basin_volumes_Å3": {"C": 9.3, "H": 6.2, "O": 16.7, "N": 10.6, "S": 29.6, "Cl": 32.8}}, "ground_state": {"method": "r²SCAN+rVV10", "program": "our DFT code", "energy_above_hull_meV_per_atom": 218, "magnetic_order": "none"}, "notes_on_the_results": {"notes": ["The basins leave out 4% of the cell, where the density is under 0.001 electrons per bohr³."]}, "run_times": {"this_property": ["Our DFT code, r²SCAN+rVV10 single point with Bader charges (66 atoms, 60 k-points): 94 s on 16 vCPUs (Intel Xeon)."]}}